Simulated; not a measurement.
{"formula": "La2RhPd", "space_group": "P2_1/m", "property": "optical response and colour of a metal", "method": {"name": "r²SCAN", "program": "dft", "known_error": "In our tests on 21 metals, its reflectance near 633 nm missed the measured one by 4 percentage points in the median, but by 19 to 28 in copper, TiN and AuAl₂, and in an earlier test by 38 in VN."}, "notes": ["The spectrum is that of independent particles, without local fields or spin–orbit coupling. The free electrons' damping isn't calculated, but taken as 0.1 eV. The transitions between bands are smeared by 0.1 eV, and their lifetimes, which would smooth peaks and dips, are left out.", "A reflectance is a flat surface's at normal incidence, and the colour is that of its mirror reflection in daylight. They and ε are means over polarisations. The film is free-standing and has that mean ε, and the sunlight is AM1.5G. The sphere is far smaller than the wavelength, and a value for a range is a mean over photon energy.", "r²SCAN misplaces the f levels of La, so the transitions from or to them are unreliable.", "The lowest plasmon is taken as the first energy at which ε₁ rises through zero with an ε₂ under 2, or under 5 if that zero is sharp. The strongest peak of energy loss can lie far higher. Over 8 eV ε₁ often grazes zero, so the plasmon can be many eV wide, and another zero could have counted. Its energy hasn't been tested against measurement."], "structure": {"cell": {"a": 6.057, "b": 4.309, "c": 8.018, "beta": 109.47}, "sites": [["La", "2e", 0.2262, 0.25, 0.4398], ["La", "2e", 0.2289, 0.25, 0.9236], ["Rh", "2e", 0.689, 0.25, 0.2928], ["Pd", "2e", 0.6723, 0.25, 0.7943]], "relaxed_in": "r²SCAN", "starting_structure": "a calculated one from the Open Quantum Materials Database"}, "values": {"unscreened_plasma_energy_of_free_electrons_eV": 4.3, "least_unscreened_plasma_energy_over_polarisations_eV": 3.91, "polarisation_of_plasmon_and_onset": "in the direction in which the crystal conducts best", "lowest_plasmon_eV": 10.5, "interband_onset_eV": null, "reflectance_percent": {"450 nm": 53, "550 nm": 54, "633 nm": 53, "650 nm": 52}, "permittivity_at_633_nm": {"ε1": 5.1, "ε2": 23}, "interband_ε2": {"0.5 eV": 20, "0.75 eV": 16, "1 eV": 21, "1.25 eV": 22, "1.5 eV": 20, "2 eV": 23, "3 eV": 14, "5 eV": 8.5}, "colour_CIELAB": {"L*": 78, "a*": -1, "b*": 1, "C*": 2}, "sunlight_absorbed_by_an_opaque_piece_percent": 46, "daylight_through_a_10_nm_film_percent": 21, "width_of_hyperbolic_range_eV": 0.0, "absorption_of_a_small_sphere_in_water_um2_per_um3": {"400 to 700 nm": 14, "700 to 1350 nm": 5.6}, "mean_interband_ε2_from_800_to_2500_nm": 20}, "ground_state": {"method": "r²SCAN", "program": "dft", "energy_above_hull_meV_per_atom": 5, "magnetic_order": "none"}, "notes_on_the_results": {"notes": ["The free electrons' plasma energy is 4.30 eV (4.6 along b, 4.3 at 7° from c and 3.9 nearly perpendicular to the bc plane). The plasmon is given for light polarised in the direction in which the crystal conducts best. That polarisation's ε₁ first rises through zero at 0.90 eV, but with an ε₂ of 28 that is too damped to count as a plasmon. The lowest zero that is sharp, or has little loss, is the plasmon at 10.50 eV.", "Up to 8 eV, the mean ε₂ of the transitions between bands has a local peak of 24 at 1.2 eV. For light polarised in the direction in which the crystal conducts best, the ε₂ of the transitions between bands is already over 1 at 0.3 eV, the lowest energy that is looked at, so no onset is given. A clear window, in which it stays under 1 just above the plasmon, is looked for only where the plasmon lies under 5 eV.", "At 633 nm, depending on the polarisation, the reflectance runs from 51 to 56%, a contrast of 4 points by the unrounded values.", "The absorption of a small sphere of it in water has no strong, clear peak between 0.5 and 5 eV, but rises to 63 μm² per μm³ by 5 eV. The sphere's plasmon needs ε₁ near −3.5 and a small ε₂.", "From 2.05 eV to 2.60 eV, ε₁ is negative for one polarisation and positive for another, and that is the widest of several such stretches. But to count as hyperbolic it has to be larger in size than ε₂ in both, and no such range is 0.05 eV wide. Within that stretch it comes nearest at 2.27 eV, where ε is −2.9 + 21i along b and 2.9 + 21i at 24° from c.", "The remaining notes are on the crystal's structure and ground state.", "The crystal lies 5 meV per atom above another structure of this formula, one built by analogy with a form of Hf₂RhPd, in space group C2/m."]}, "run_times": {"this_property": ["r²SCAN single point with independent-particle optics (8 atoms, 300 k-points, 124 empty bands): 60 min on 4 vCPUs (AMD EPYC)."]}}